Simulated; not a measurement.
{"formula": "Rb4EuI6", "space_group": "R-3c", "property": "relaxed structure and formation energy", "method": {"name": "r²SCAN+rVV10", "program": "our DFT code", "known_error": "On compounds with a large volume per atom in our tests, it missed measured formation enthalpies by 0.06 eV per atom and volumes by 1.7% on average."}, "notes": ["A learned potential took the relaxation's first steps, and DFT finished it. No distortion of lower symmetry was looked for, except any that an order of spins or orbitals brings, so the crystal may be unstable against one.", "The values with spin–orbit coupling rest on a further run, with no atom moved and the spins started along c. All the others leave it out. In our tests on six compounds, our DFT code and VASP differed by 0.01 eV per atom on average in the coupling's effect on the formation energy.", "The hull is built from a list of measured and predicted phases of these elements, in the same method. Most of those were relaxed by a learned potential and then loosely by DFT, which in a few left the potential's cell as it was.", "A label such as Rb1 counts that element's sites, in the structure's order.", "The formation energy is relative to bcc Rb, distorted bcc Eu (antiferromagnetic in r²SCAN+rVV10) and solid I₂.", "Our list of phases has no other structure of this formula, so none was compared.", "r²SCAN can make the volume of a compound of divalent Eu 5% too small.", "With spin–orbit coupling a gap in r²SCAN+rVV10 is usually too narrow, so it needn't be nearer the real one than the gap without.", "r²SCAN+rVV10 can choose the wrong magnetic order, or give one to a crystal that really has none."], "caution": "Some of these results are doubtful; see the notes after them.", "values": {"formation_energy_eV_per_atom": -1.761, "energy_above_hull_meV_per_atom": 0, "cohesive_energy_eV_per_atom": 3.07, "band_gap_eV": 1.48, "gap_is_direct": true, "least_direct_gap_eV": 1.48, "density_g_per_cm3": 4.14, "volume_Å3_per_atom": 45.75, "magnetic_order": "ferromagnetic", "kind_of_order_is_decided_in_this_method": false, "net_moment_μB_per_formula_unit": 7.0, "formation_energy_with_spin_orbit_eV_per_atom": -1.745, "band_gap_with_spin_orbit_eV": 1.17, "dimensions_of_bonding": 3, "is_polar": false, "nearest_neighbours_Å": {"Eu–I": 3.22, "Rb–I": 3.62}, "neighbours": {"Rb1": "6 I at 3.62 Å [distorted RbI₆ trigonal prism]", "Rb2": "8 I (2 at 3.77, 4 at 3.80 and 2 at 3.91 Å)", "Eu": "6 I at 3.22 Å [EuI₆ octahedron]", "I": "1 Eu at 3.22 Å and 5 Rb at 3.62 to 3.91 Å"}, "lowest_mixture_of_other_formulas": [{"formula": "RbI", "space_group": "Fm-3m", "share_of_atoms": 0.545, "formation_energy_eV_per_atom": -1.71, "structure_is_from": "the Materials Project"}, {"formula": "RbEuI3", "space_group": "Cmcm", "share_of_atoms": 0.455, "formation_energy_eV_per_atom": -1.819, "structure_is_by_analogy": true}], "energy_above_that_mixture_meV_per_atom": -1}, "structure": {"cell": {"a": 14.139, "c": 17.442}, "sites": [["Rb", "6a", 0, 0, 0.25], ["Rb", "18e", 0.3833, 0, 0.25], ["Eu", "6b", 0, 0, 0], ["I", "36f", 0.0342, 0.2, 0.3929]], "relaxed_in": "r²SCAN+rVV10", "before_relaxation": {"source": "a guess, made by putting other elements into another crystal's structure, and relaxing or resizing it with learned potentials", "space_group": "R-3c", "cell": {"a": 14.479, "c": 17.831}, "sites": [["Rb", "6a", 0, 0, 0.25], ["Rb", "18e", 0.38, 0, 0.25], ["Eu", "6b", 0, 0, 0], ["I", "36f", 0.0333, 0.1963, 0.395]]}}, "notes_on_the_results": {"notes": ["The relaxed crystal is itself among the listed phases, one built by analogy with a form of Rb₄YbI₆.", "The magnetic order is undecided, since the lowest states are too close to rank with confidence. The spins lie 8.7 Å or more apart and hardly couple, so they would be paramagnetic at all but the lowest temperatures.", "The band gap is direct, at Γ. Both edges of the gap belong to the majority spin. The valence bands are as high at the zone-boundary point k = (0, 0.5, 1), to within 0.01 eV. r²SCAN puts europium's filled 4f states too high, so the real gap may be much wider than r²SCAN's. Here k is in the reciprocal axes of the conventional cell.", "Its band edges weren't searched for again with spin–orbit coupling, so its gap with that may be too wide."]}, "run_times": {"relaxation_and_ground_state": ["The learned potential PET-OMat, first guess at the structure, which DFT may not use (22 atoms): 9 s on 4 vCPUs (AMD EPYC).", "Our DFT code, r²SCAN+rVV10 single point, 7 runs (spin-polarised): from 30 s (22 atoms, 3×3×3 k-mesh, light settings) to 3.5 min (44 atoms, 8 k-points, light settings) on 16 vCPUs, summing to 9.5 min.", "Our DFT code, r²SCAN+rVV10 single point (22 atoms, 2×2×2 k-mesh, spin-polarised): 3.3 min on 4 vCPUs (Intel Xeon).", "Our DFT code, r²SCAN+rVV10 relaxation, 5 runs (spin-polarised): from 2.5 min (22 atoms, 4×4×4 k-mesh, 2 steps) to 19 min (44 atoms, 32 k-points, 2 steps) on 16 vCPUs, summing to 33 min.", "Our DFT code, r²SCAN+rVV10 single point with band energies, 2 runs (22 atoms, 4×4×4 k-mesh, spin-polarised): 2.3 min (bands at 16 k-points) and 2.5 min (bands at 25 k-points) on 16 vCPUs (Intel Xeon).", "Our DFT code, r²SCAN+rVV10+SOC single point with band energies (22 atoms, 2×2×2 k-mesh, bands at 13 k-points): 15 min on 16 vCPUs (AMD EPYC).", "Together these used 17 vCPU-hours."]}}